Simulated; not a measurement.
{"formula": "Ta2W2O11", "space_group": "C2", "property": "phonon spectrum", "method": {"name": "harmonic phonons by finite displacements in r²SCAN", "program": "Our DFT code for the forces and phonopy 4.13 for the interpolation, with our own scripts for the force constants and sums", "known_error": "In our tests of r²SCAN, 11 of 136 crystals with a measured structure had an imaginary mode, and in 7 crystals whose lowest mode was at 20i to 73i cm⁻¹, VASP's lay within 9 cm⁻¹ of it."}, "notes": ["The force constants are from frozen waves at 6 distinct wavevectors, on a superlattice that is at least 14 Å across.", "The LO–TO splitting is from Born charges and ε∞ found by perturbation theory in our DFT code with r²SCAN.", "The optical frequencies at Γ are without the shift of the longitudinal modes.", "The zone's boundary is listed only where a wave doubles the cell.", "The dispersion's lines are in the reciprocal axes of the conventional cell, and run from Γ up to the wave that doubles the primitive cell. A point with * is interpolated, which is least sure for the lowest branches, and can make a real mode imaginary. At ζ = 0 the longitudinal modes have their shift for that direction.", "A negative frequency is an imaginary one.", "Wavevectors q are in the reciprocal axes of the conventional cell.", "The values leave out spin–orbit coupling.", "The remaining notes are on the crystal's structure and ground state.", "The gap in r²SCAN is typically 20 to 30% too narrow, by our tests.", "With spin–orbit coupling a gap in r²SCAN is usually too narrow, so it needn't be nearer the real one than the gap without."], "caution": "Some of these results are doubtful; see the notes after them.", "values": {"has_imaginary_modes": true, "most_imaginary_frequency_cm-1": -31, "most_imaginary_at": "q = (0, 0, 1/2)", "highest_frequency_cm-1": 1019, "optical_frequencies_at_gamma_cm-1": [-27, 34, 54, 62, 70, 76, 93, 100, 112, 112, 114, 131, 136, 143, 152, 152, 163, 165, 181, 181, 185, 197, 203, 223, 223, 224, 229, 241, 248, 261, 272, 276, 277, 283, 290, 298, 298, 302, 303, 306, 313, 314, 331, 337, 342, 366, 380, 387, 391, 398, 406, 407, 414, 419, 425, 434, 438, 447, 453, 454, 459, 465, 477, 487, 495, 570, 589, 598, 620, 633, 643, 679, 688, 695, 697, 706, 723, 747, 766, 801, 903, 959, 965, 976, 988, 1010, 1012], "highest_longitudinal_frequency_at_gamma_cm-1": 1013, "frequencies_at_zone_boundary_cm-1": {"q = (0, 0, 1/2)": [-31, 21, 26, 36, 46, 49, 72, 75, 77, 87, 97, 97, 114, 115, 131, 139, 149, 157, 164, 168, 173, 181, 186, 187, 197, 210, 211, 218, 222, 241, 246, 252, 264, 264, 276, 278, 282, 290, 298, 300, 301, 306, 306, 315, 328, 331, 341, 342, 375, 384, 389, 393, 402, 405, 407, 412, 422, 430, 438, 439, 449, 452, 454, 463, 466, 480, 490, 493, 586, 589, 619, 623, 633, 668, 685, 690, 696, 702, 723, 747, 764, 801, 896, 899, 958, 965, 978, 987, 1010, 1012], "q = (1, 0, 0)": [10, 36, 41, 44, 55, 60, 101, 102, 105, 108, 117, 119, 126, 126, 132, 138, 140, 147, 151, 159, 167, 177, 186, 188, 205, 207, 221, 225, 234, 244, 246, 250, 253, 259, 271, 272, 275, 294, 298, 302, 308, 308, 314, 319, 320, 340, 359, 363, 385, 395, 395, 398, 406, 413, 414, 426, 430, 434, 434, 437, 450, 452, 454, 463, 470, 477, 485, 496, 578, 588, 635, 646, 654, 658, 684, 689, 704, 714, 730, 766, 771, 776, 904, 938, 943, 969, 982, 985, 993, 1012], "q = (1, 0, 1/2)": [21, 42, 50, 60, 61, 67, 79, 90, 95, 107, 122, 125, 126, 127, 131, 135, 145, 147, 158, 159, 168, 177, 182, 194, 198, 210, 223, 228, 237, 241, 247, 250, 254, 261, 267, 273, 274, 294, 297, 300, 306, 307, 312, 324, 324, 338, 348, 372, 388, 389, 396, 405, 407, 409, 415, 426, 428, 434, 436, 436, 449, 452, 454, 464, 467, 479, 482, 497, 587, 601, 617, 636, 654, 658, 678, 697, 704, 714, 732, 766, 771, 776, 909, 926, 957, 968, 972, 991, 992, 1012], "q = (1/2, 1/2, 1/2)": [33, 35, 40, 43, 61, 85, 89, 99, 102, 112, 119, 120, 126, 131, 131, 136, 145, 149, 158, 164, 172, 182, 188, 195, 199, 210, 213, 220, 226, 235, 243, 250, 254, 267, 277, 282, 286, 291, 292, 297, 301, 304, 311, 313, 325, 345, 352, 361, 379, 384, 392, 394, 400, 408, 413, 416, 425, 437, 438, 446, 452, 457, 461, 464, 468, 479, 483, 494, 568, 594, 641, 646, 654, 673, 679, 696, 701, 712, 740, 744, 762, 786, 909, 933, 953, 960, 973, 988, 997, 1012], "q = (1/2, 1/2, 0)": [35, 47, 53, 62, 67, 77, 79, 90, 102, 109, 115, 124, 126, 130, 132, 136, 147, 151, 157, 168, 175, 186, 189, 193, 204, 205, 213, 223, 224, 236, 239, 249, 261, 266, 272, 280, 288, 293, 295, 298, 302, 306, 309, 313, 327, 343, 351, 361, 379, 383, 392, 395, 402, 409, 413, 415, 424, 435, 442, 445, 451, 455, 461, 464, 469, 479, 484, 492, 577, 600, 632, 642, 658, 673, 681, 692, 704, 713, 739, 744, 762, 786, 913, 932, 948, 960, 978, 984, 998, 1012]}, "dispersion_cm-1": {"(ζ, 0, 0)": {"ζ = 0": [-24, 0, 0, 0, 34, 55, 62, 70, 77, 93, 100, 112, 112, 114, 131, 136, 143, 152, 163, 165, 175, 181, 182, 190, 203, 214, 223, 224, 229, 232, 248, 252, 261, 272, 276, 277, 284, 290, 298, 298, 303, 305, 306, 314, 328, 331, 342, 349, 367, 380, 391, 395, 398, 407, 408, 414, 419, 425, 437, 446, 453, 455, 458, 464, 465, 477, 487, 495, 589, 597, 620, 632, 633, 661, 688, 688, 697, 706, 723, 747, 766, 801, 890, 903, 959, 965, 976, 988, 1011, 1012], "ζ = 5/12*": [-25, 31, 43, 52, 59, 67, 69, 75, 79, 90, 102, 110, 117, 120, 126, 138, 150, 154, 157, 166, 172, 181, 184, 188, 205, 217, 221, 228, 233, 236, 244, 248, 264, 267, 275, 276, 284, 291, 294, 302, 303, 308, 312, 318, 325, 332, 346, 352, 375, 382, 392, 398, 404, 408, 412, 417, 418, 429, 437, 447, 450, 454, 458, 461, 465, 476, 488, 496, 587, 599, 627, 631, 635, 666, 682, 691, 698, 710, 725, 751, 766, 795, 893, 917, 951, 968, 976, 987, 1008, 1013], "ζ = 1/2*": [-24, 35, 43, 57, 64, 68, 75, 78, 85, 92, 103, 110, 117, 121, 125, 138, 149, 154, 156, 166, 172, 181, 182, 188, 205, 216, 222, 227, 234, 238, 243, 248, 262, 267, 273, 276, 286, 289, 293, 302, 304, 308, 313, 319, 325, 335, 345, 355, 377, 384, 393, 399, 405, 409, 413, 418, 420, 429, 437, 447, 449, 454, 457, 459, 466, 477, 488, 497, 587, 597, 629, 633, 635, 668, 681, 691, 699, 711, 726, 753, 766, 793, 894, 922, 948, 969, 976, 987, 1006, 1013], "ζ = 1": [10, 36, 41, 44, 55, 60, 101, 102, 105, 108, 117, 119, 126, 126, 132, 138, 140, 147, 151, 159, 167, 177, 186, 188, 205, 207, 221, 225, 234, 244, 246, 250, 253, 259, 271, 272, 275, 294, 298, 302, 308, 308, 314, 319, 320, 340, 359, 363, 385, 395, 395, 398, 406, 413, 414, 426, 430, 434, 434, 437, 450, 452, 454, 463, 470, 477, 485, 496, 578, 588, 635, 646, 654, 658, 684, 689, 704, 714, 730, 766, 771, 776, 904, 938, 943, 969, 982, 985, 993, 1012]}, "(0, ζ, 0)": {"ζ = 0": [-27, 0, 0, 0, 34, 54, 63, 71, 76, 93, 100, 111, 113, 115, 131, 137, 143, 152, 152, 164, 179, 181, 185, 197, 199, 204, 223, 223, 229, 232, 241, 248, 272, 276, 277, 283, 283, 290, 298, 298, 302, 305, 306, 313, 314, 331, 337, 344, 366, 385, 387, 391, 406, 406, 407, 419, 425, 434, 438, 444, 447, 453, 459, 461, 465, 477, 491, 497, 570, 598, 608, 620, 643, 679, 680, 694, 695, 706, 721, 747, 766, 801, 886, 907, 959, 965, 976, 988, 1010, 1013], "ζ = 1/2*": [33, 56, 57, 67, 68, 75, 81, 87, 90, 104, 105, 117, 122, 128, 141, 141, 145, 149, 162, 165, 175, 180, 190, 197, 200, 208, 218, 223, 230, 235, 245, 248, 262, 264, 274, 282, 284, 292, 294, 301, 302, 308, 311, 317, 323, 338, 352, 357, 373, 386, 389, 401, 401, 408, 411, 421, 424, 434, 443, 447, 448, 452, 459, 462, 475, 479, 484, 495, 573, 596, 637, 647, 656, 671, 688, 691, 703, 712, 737, 743, 760, 786, 904, 938, 945, 959, 975, 989, 992, 1018], "ζ = 1": [10, 36, 41, 44, 55, 60, 101, 102, 105, 108, 117, 119, 126, 126, 132, 138, 140, 147, 151, 159, 167, 177, 186, 188, 205, 207, 221, 225, 234, 244, 246, 250, 253, 259, 271, 272, 275, 294, 298, 302, 308, 308, 314, 319, 320, 340, 359, 363, 385, 395, 395, 398, 406, 413, 414, 426, 430, 434, 434, 437, 450, 452, 454, 463, 470, 477, 485, 496, 578, 588, 635, 646, 654, 658, 684, 689, 704, 714, 730, 766, 771, 776, 904, 938, 943, 969, 982, 985, 993, 1012]}, "(0, 0, ζ)": {"ζ = 0": [-25, 0, 0, 0, 34, 55, 62, 70, 87, 93, 102, 112, 113, 114, 131, 136, 149, 152, 163, 165, 175, 181, 185, 190, 198, 203, 223, 224, 225, 229, 242, 249, 261, 272, 276, 277, 283, 290, 298, 299, 302, 303, 312, 313, 328, 331, 341, 342, 376, 380, 391, 398, 398, 406, 408, 414, 419, 426, 438, 439, 449, 453, 455, 464, 465, 480, 487, 495, 586, 589, 620, 622, 633, 668, 687, 688, 697, 702, 723, 747, 764, 801, 893, 903, 959, 965, 976, 988, 1010, 1012], "ζ = 1/4*": [-29, 16, 19, 31, 36, 51, 63, 73, 86, 93, 94, 105, 114, 116, 131, 138, 149, 154, 164, 167, 174, 182, 185, 189, 197, 207, 214, 222, 224, 238, 242, 252, 261, 268, 277, 277, 283, 290, 299, 299, 302, 303, 310, 314, 328, 331, 341, 342, 375, 381, 391, 394, 400, 405, 407, 413, 421, 428, 438, 439, 449, 453, 454, 464, 466, 480, 488, 494, 586, 589, 619, 622, 633, 668, 686, 689, 696, 701, 723, 747, 764, 801, 894, 902, 958, 965, 977, 987, 1010, 1012], "ζ = 1/2": [-31, 21, 26, 36, 46, 49, 72, 75, 77, 87, 97, 97, 114, 115, 131, 139, 149, 157, 164, 168, 173, 181, 186, 187, 197, 210, 211, 218, 222, 241, 246, 252, 264, 264, 276, 278, 282, 290, 298, 300, 301, 306, 306, 315, 328, 331, 341, 342, 375, 384, 389, 393, 402, 405, 407, 412, 422, 430, 438, 439, 449, 452, 454, 463, 466, 480, 490, 493, 586, 589, 619, 623, 633, 668, 685, 690, 696, 702, 723, 747, 764, 801, 896, 899, 958, 965, 978, 987, 1010, 1012]}}, "density_of_states": {"bin_width_cm-1": 100, "percent_of_modes": [10, 16, 17, 13, 18, 2, 7, 6, 0, 7, 2], "percent_imaginary": 0.2}, "mean_frequency_cm-1": null, "zero_point_energy_meV_per_atom": null, "vibrational_entropy_J_per_K_mol_atoms": null, "isochoric_heat_capacity_J_per_K_mol_atoms": null}, "structure": {"cell": {"a": 12.588, "b": 7.232, "c": 13.861, "beta": 114.86}, "sites": [["Ta", "4c", 0.2332, 0, 0.2717], ["Ta", "4c", 0.2492, 0.3315, 0.9613], ["W", "2a", 0, 0.1079, 0], ["W", "2b", 0, 0.5818, 0.5], ["W", "4c", 0.2296, 0.2729, 0.4878], ["O", "4c", 0.0904, 0.3635, 0.4727], ["O", "4c", 0.095, 0.2693, 0.9717], ["O", "4c", 0.0976, 0.7361, 0.4765], ["O", "4c", 0.0937, 0.9031, 0.98], ["O", "4c", 0.1058, 0.0885, 0.1491], ["O", "4c", 0.1054, 0.5605, 0.646], ["O", "4c", 0.1995, 0.8343, 0.3528], ["O", "4c", 0.2021, 0.2155, 0.3522], ["O", "4c", 0.2136, 0.5807, 0.9925], ["O", "4c", 0.2201, 0.3408, 0.8185], ["O", "4c", 0.222, 0.0346, 0.5246]], "relaxed_in": "r²SCAN", "starting_structure": "a calculated one from the Alexandria database"}, "ground_state": {"method": "r²SCAN", "program": "our DFT code", "energy_above_hull_meV_per_atom": 111, "magnetic_order": "none"}, "notes_on_the_results": {"notes": ["There are imaginary modes at 2 of the 6 wavevectors that were calculated. The lowest calculated mode is 31i cm⁻¹ at q = (0, 0, 1/2). It has 44% of its kinetic energy on O, 40% on Ta and 16% on W. O moves furthest. So the crystal would distort at 0 K, unless zero-point motion prevents it. Heat can make such a structure stable, which harmonic phonons can't show.", "The sums over the modes don't count as values, since they need every mode to be real. With every imaginary mode, which is 0.2% of all, taken as a real one of the same size, the sums over the zone give a mean frequency of 393 cm⁻¹, a zero-point energy of 73.2 meV per atom, and at 298 K an entropy of 20.0 and a heat capacity of 18.2 J/(K·mol of atoms). The lowest gap in the spectrum runs from 497 to 568 cm⁻¹.", "The remaining notes are on the crystal's structure and ground state.", "Another structure of this formula, one from OQMD in space group R-3m, lies 77 meV per atom below the crystal."]}, "run_times": {"this_property": ["Our DFT code, r²SCAN single point, 409 runs: from 10 s (30 atoms, 32 k-points) to 2.1 min (60 atoms, 16 k-points) on 16 vCPUs, summing to 4.2 h.", "Our DFT code, r²SCAN DFPT permittivity and Born charges with their ground state (30 atoms, 30 k-points, further k-points of its own for the field's response): 78 s on 16 vCPUs (Intel Xeon).", "phonopy, phonon spectrum and thermal properties from given force constants (30 atoms): 12 s on 4 vCPUs (AMD EPYC).", "phonopy, phonon density of states from given force constants (30 atoms): 5 s on 4 vCPUs (AMD EPYC).", "phonopy, phonon dispersion from given force constants (30 atoms): 2 s on 4 vCPUs (AMD EPYC).", "Together these used 68 vCPU-hours."]}}